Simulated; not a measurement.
{"formula": "Bi12TiO20", "space_group": "I23", "property": "the gap in a hybrid made for molecules, with unscreened exchange at long range", "method": {"name": "a long-range corrected hybrid, starting from the crystal as relaxed in r²SCAN", "program": "dft", "settings": {"hybrid": "CAM-B3LYP"}, "run_in": "CAM-B3LYP", "as_run": ["The DFT code calculated the crystal as relaxed in r²SCAN, with no atom moved, in CAM-B3LYP, which has 19% exact exchange at short range and 65% at long range, with parameters fitted to molecules."], "in_general": "CAM-B3LYP (Yanai et al., 2004) and LC-ωPBE (Vydrov and Scuseria, 2006) lack a crystal's screening. Spin–orbit coupling and zero-point motion are left out. Allowing for those, in our tests CAM-B3LYP's gaps were 1 to 3 eV too wide in semiconductors and main-group oxides, and LC-ωPBE's 4 to 5, reaching 5 and 7 with partly filled d shells. CAM-B3LYP was within about 1 eV in alkali halides and alkaline-earth fluorides. The DFT code gives the levels and the moments. Our own scripts find the band edges, taking levels between the k-mesh's points from a like hybrid of shorter range.", "caveats": ["Spin–orbit coupling, which is left out, may narrow this gap. In our tests on 266 insulators with bismuth, pooled over methods from PBE and r²SCAN to hybrids and G₀W₀, it took 0.45 eV off the gap in the median, and up to 1.7."]}, "notes": ["The DFT code calculated the crystal as relaxed in r²SCAN, with no atom moved, in CAM-B3LYP, which has 19% exact exchange at short range and 65% at long range, with parameters fitted to molecules."], "values": {"band_gap_by_CAM-B3LYP_in_eV": 6.35}, "structure": {"cell": {"a": 10.217}, "sites": [["Bi", "24f", 0.0159, 0.1769, 0.3189], ["Ti", "2a", 0, 0, 0], ["O", "8c", 0.1932, 0.1932, 0.1932], ["O", "8c", 0.3967, 0.3967, 0.3967], ["O", "24f", 0.0125, 0.3667, 0.7478]], "relaxed_in": "r²SCAN", "starting_structure": "a calculated one from the Materials Project"}, "notes_on_the_results": {"notes": ["Band gap (CAM-B3LYP): 6.35 eV, indirect, from Γ to H. The least direct gap is 6.80 eV, at a point near k = (0.59, 0.03, 0). Spin–orbit coupling, which is left out, may narrow this gap. In our tests on 266 insulators with bismuth, pooled over methods from PBE and r²SCAN to hybrids and G₀W₀, it took 0.45 eV off the gap in the median, and up to 1.7. r²SCAN's own gap is 2.86 eV, and its least direct gap is 3.26 eV. Here k is in the reciprocal axes of the conventional cell."]}, "run_times": {"this_calculation": ["CAM-B3LYP single point (33 atoms, 3×3×3 k-mesh): 62 s on 16 vCPUs (AMD EPYC).", "The DFT code, double-range-separated hybrid single point with band energies (33 atoms, 3×3×3 k-mesh, bands at 4 k-points): 4.0 min on 16 vCPUs (Intel Xeon).", "Together these used 81 vCPU-minutes."]}}